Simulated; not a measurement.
{"formula": "KSc2F7", "space_group": "Cmmm", "property": "electric field gradients and quadrupole couplings", "method": {"name": "r²SCAN", "program": "dft", "known_error": "In our tests on 74 crystals, 83 quadrupole couplings of various elements lay typically 10% from the measured ones, and within 25% four times in five, though small ones can be far off."}, "notes": ["The gradients are for atoms at rest. Vzz is the tensor's principal value of largest size. A coupling is the size of eQVzz/h, for the isotope's tabulated quadrupole moment Q (Stone, IAEA, INDC(NDS)-0833, 2021). A site's number counts its element's sites in the structure's order.", "The remaining notes are on the crystal's structure and ground state.", "The gap of a halide in r²SCAN is typically 25 to 35% too narrow, by our tests."], "caution": "Some of these results are doubtful; see the notes after them.", "structure": {"cell": {"a": 6.525, "b": 10.59, "c": 4.043}, "sites": [["K", "2a", 0, 0, 0], ["Sc", "4j", 0, 0.3068, 0.5], ["F", "2c", 0.5, 0, 0.5], ["F", "4i", 0, 0.2968, 0], ["F", "8q", 0.1893, 0.1444, 0.5]], "relaxed_in": "r²SCAN", "starting_structure": "a calculated one from the Materials Project"}, "values": {"sites": {"K": {"Vzz_1e21_V_per_m2": -2.1, "asymmetry": 0.5, "isotope": "39K", "quadrupole_coupling_size_MHz": 3.06, "highest_NQR_line_MHz": 1.59}, "Sc": {"Vzz_1e21_V_per_m2": 0.75, "asymmetry": 0.28, "Vzz_axis": "along c (towards a neighbouring F)", "isotope": "45Sc", "quadrupole_coupling_size_MHz": 4.0, "highest_NQR_line_MHz": 0.85}, "F1": {"Vzz_1e21_V_per_m2": 7.26, "asymmetry": 0.87}, "F2": {"Vzz_1e21_V_per_m2": 5.27, "asymmetry": 0.11}, "F3": {"Vzz_1e21_V_per_m2": 3.02, "asymmetry": 0.39}}}, "ground_state": {"method": "r²SCAN", "program": "dft", "energy_above_hull_meV_per_atom": 0, "magnetic_order": "none"}, "notes_on_the_results": {"notes": ["Where the asymmetry is near 1, Vzz's sign and axis say little."]}, "run_times": {"this_property": ["r²SCAN single point with electric field gradients (10 atoms, 288 k-points): 5 s on 4 vCPUs (AMD EPYC)."]}}